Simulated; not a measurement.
{"formula": "La4Bi2AsSe", "space_group": "P2/m", "property": "electric field gradients and quadrupole couplings", "method": {"name": "r²SCAN+rVV10", "program": "dft", "known_error": "In our tests on 74 crystals, 83 quadrupole couplings of various elements lay typically 10% from the measured ones, and within 25% four times in five, though small ones can be far off."}, "notes": ["The gradients are for atoms at rest. Vzz is the tensor's principal value of largest size. A coupling is the size of eQVzz/h, for the isotope's tabulated quadrupole moment Q (Stone, IAEA, INDC(NDS)-0833, 2021, and for Bi arXiv:2503.19488). A site's number counts its element's sites in the structure's order. The gradients are calculated with harder PAW data than usual, which can change the gradients at elements other than Bi by about a tenth.", "Spin–orbit coupling is left out, which can move the gradients at and beside Bi. In our tests it moved some heavy elements' by next to nothing, and Bi's in Bi₂Se₃ by over half."], "caution": "Some of these results are doubtful; see the notes after them.", "values": {"sites": {"La1": {"Vzz_1e21_V_per_m2": 3.67, "asymmetry": 0.16, "isotope": "139La", "quadrupole_coupling_size_MHz": 18.3, "highest_NQR_line_MHz": 3.91}, "La2": {"Vzz_1e21_V_per_m2": -3.82, "asymmetry": 0.27, "isotope": "139La", "quadrupole_coupling_size_MHz": 19.0, "highest_NQR_line_MHz": 4.05}, "Bi1": {"Vzz_1e21_V_per_m2": 3.07, "asymmetry": 0.38, "Vzz_axis": "at 44° to its shortest bond (to La)", "isotope": "209Bi", "quadrupole_coupling_size_MHz": 31.3, "highest_NQR_line_MHz": 5.16}, "Bi2": {"Vzz_1e21_V_per_m2": 4.49, "asymmetry": 0.24, "Vzz_axis": "along c", "isotope": "209Bi", "quadrupole_coupling_size_MHz": 45.8, "highest_NQR_line_MHz": 7.6}, "As": {"Vzz_1e21_V_per_m2": -1.25, "asymmetry": 0.79, "isotope": "75As", "quadrupole_coupling_size_MHz": 9.41, "highest_NQR_line_MHz": 5.17}, "Se": {"Vzz_1e21_V_per_m2": -1.91, "asymmetry": 0.66}}}, "structure": {"cell": {"a": 7.8, "b": 4.506, "c": 7.816, "beta": 109.41}, "sites": [["La", "2m", 0.2405, 0, 0.7326], ["La", "2n", 0.2506, 0.5, 0.2649], ["Bi", "1a", 0, 0, 0], ["Bi", "1e", 0.5, 0.5, 0], ["As", "1f", 0, 0.5, 0.5], ["Se", "1g", 0.5, 0, 0.5]], "relaxed_in": "r²SCAN+rVV10", "starting_structure": "a calculated one from the Alexandria database"}, "ground_state": {"method": "r²SCAN+rVV10", "program": "dft", "energy_above_hull_meV_per_atom": 32, "magnetic_order": "none"}, "notes_on_the_results": {"notes": ["By Löwdin's projections, Bi1's p orbital along the axis of Vzz holds 1.27 electrons, and the two across it 1.27 each on average; Bi2's p orbital along the axis of Vzz holds 1.28 electrons, and the two across it 1.28 each on average. These counts move charge from anions to cations, so they compare only between sites with like neighbours, and to about 0.03 electron. In our tests an imbalance of under 0.2 electron followed the gradient poorly.", "At La1, La2, As and Se, a coarser mesh of k-points may change the gradient by up to a quarter, or by 0.04 × 10²¹ V/m² where it is small."]}, "run_times": {"this_property": ["r²SCAN+rVV10 single point with electric field gradients, 2 runs (8 atoms, 800 eV cutoff): 61 s (686 k-points) and 2.4 min (1,458 k-points) on 16 vCPUs (AMD EPYC).", "r²SCAN+rVV10 single point (8 atoms, 336 k-points): 20 s on 16 vCPUs (AMD EPYC).", "Together these used 59 vCPU-minutes."]}}